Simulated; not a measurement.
{"fragment": "BHI", "formula": "BHI", "face": "Mo(111)", "about": "Part of a network of reactions for the thermal atomic layer deposition of Mo on itself. The slab was cut from the crystal at rev-vdW-DF2's lattice (a = 3.149 Å), and is 9.7 Å thick, with its lowest 50% of atoms held. In rev-vdW-DF2 its surface energy is 8% above that of the lowest face that was tried, (110). In rev-vdW-DF2's tests of this slab with Cl, CO and an adatom, a finer k-mesh than the energies' moved an energy of adsorption by up to 0.03 eV (1.5%), a wider cell (where the site was the same) by 0.010 eV (0.6%), and more held layers by 0.06 eV (3.7%), where the percentages are of those energies' mean size.", "method": "Plane-wave PAW DFT. rev-vdW-DF2 made the structures and vibrations, from starts that learned potentials proposed, and r²SCAN+rVV10, optB88-vdW and RPBE are single points on those structures. optB88-vdW is close kin to rev-vdW-DF2, so their agreement shows little, and RPBE has no dispersion, so it binds large fragments too weakly. A star marks what is adsorbed. Each fragment is alone in its cell on a clean face, where a film that grows is crowded and rough. Energies are electronic, with no zero-point energy unless they say so. The slab is Mo84, with its lowest 42 atoms held, in a cell of 1.20 nm² by 27.5 Å, with a dipole correction. Its k-mesh is 2×2 shifted for structures and 3×3 shifted for energies, which are extrapolated from a Gaussian smearing of 0.2 eV. Each energy had a search for lower electronic states. rev-vdW-DF2's also tested for a magnet, and the other methods have spin only where it found one. Free molecules and solids were relaxed in rev-vdW-DF2 too, in cells and meshes of their own, and each method has one cutoff for them and the slab. Atoms count as bonded within 1.22 times the sum of their covalent radii plus 0.1 Å, and hollows of different stacking aren't told apart. Wavenumbers are with the slab held still, so by the reduced mass the stretch of a bond to one of its atoms is too low, by up to about half where that atom is much the lighter.", "search": "The learned potential PET-MAD relaxed 40 starts, which were made by docking it at random sites. Another learned potential relaxed 96 more starts. DFT relaxed 3 of the proposed structures.", "known_errors": ["Against 9 binding energies of H, O and small molecules on Ru, Rh and Ir, derived from measurements, the mean absolute error was 0.33 eV (29% of the mean size) in rev-vdW-DF2, 0.49 (43%) in r²SCAN+rVV10, 0.33 (29%) in optB88-vdW and 0.29 (25%) in RPBE. In rev-vdW-DF2, all of them were too strong. RPBE's error is mostly that of NH₃ and two alkanes, which it binds too weakly or not at all. In rev-vdW-DF2, 7 differences between them of over 0.2 eV (0.61 on average) were 25% off, and 100% had the right sign. So rev-vdW-DF2 missed our pass mark (0.2 eV and 25%, with differences under 50% off and 85% right in sign). Trends between faces are barely tested. No measured case had a halogen, a precursor or a large ligand, or was on Mo or a compound.", "A random 75 early fragments were searched again, about three times as hard and from another seed. In rev-vdW-DF2 that found a state over 0.1 eV lower (3% of a mean formation energy) in 6 of them, by at most 0.8 eV. The larger ones among them had had about 50 to 65 starts on PET-MAD, where later ones have 112."], "first_starts_that_became_something_else_on_PET-MAD": {"BH* + I*": 40}, "outcome": "No minimum was found in which it stays whole. In rev-vdW-DF2 the lowest of its starts relaxed to BH* + I*.", "run_times": ["a search for a fragment's poses with the learned potential PET-MAD (87 atoms): 142 s on 16 vCPUs (AMD EPYC).", "relaxations with a learned potential, and not DFT (87 atoms): 14 s on one shared H100.", "rev-vdW-DF2 relaxation of a slab, 4 runs (84 to 87 atoms): 71 to 402 s each on 16 vCPUs (AMD EPYC, Intel Xeon).", "rev-vdW-DF2 single point on a slab, with a search for lower electronic states, 2 runs (84 atoms): 73 to 595 s each on 16 vCPUs (AMD EPYC, Intel Xeon).", "r²SCAN+rVV10 single point on a slab, with a search for lower electronic states (84 atoms): 220 s on 16 vCPUs (AMD EPYC).", "optB88-vdW single point on a slab, with a search for lower electronic states (84 atoms): 70 s on 16 vCPUs (AMD EPYC).", "RPBE single point on a slab, with a search for lower electronic states (84 atoms): 80 s on 16 vCPUs (AMD EPYC)."]}